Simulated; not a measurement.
{"formula": "C14H21BrO3", "space_group": "P2_1", "property": "orbital make-up of the electronic states", "method": {"name": "r²SCAN+rVV10, with Löwdin's projections of the states", "program": "our DFT code", "known_error": "In our tests on 61 crystals, our DFT code and VASP agreed within 0.05 eV on a centre and 1 point on a share nine times in ten, but another choice of orbitals often changes a share by 10 to 60% of itself, and typically moves a centre by 0.1 eV, or by 0.3 for an early metal's d and 0.7 for a metal's p."}, "notes": ["Our DFT code projects the states on free atoms' orbitals, made orthogonal by Löwdin's method, and our own script averages over energy, so counts and shares are approximate.", "A shell's centre is the mean energy of the middle 80% of its filled states, over all its element's atoms, and its marks are the means around their 10% and 90% points. Its count includes its share of the bonds, so a formally empty shell has one too.", "Energies are from the valence-band top, and states are counted down to −12 eV. A shell may have gaps between its marks, so its centre is a mean and needn't be a level. Weight in a distant band can pull a mark far out, and the centre too.", "The shares of the highest filled and the lowest empty state are means over any states that are degenerate with them. Those within 0.3 eV can differ, since a flatter band nearby can outweigh that state.", "The rest of the states lies in shells that aren't named, such as most elements' outer s, or in no orbital, as between the atoms.", "These states are calculated without spin–orbit coupling, which would split Br 4p.", "The remaining notes are on the crystal's structure and ground state.", "In a crystal of molecules, the gap in r²SCAN+rVV10 was typically 35 to 45% narrower than by G₀W₀ in our tests."], "caution": "Some of these results are doubtful; see the notes after them.", "values": {"filled_shells": {"C 2p": {"electrons_per_atom": 2.9, "centre_eV": -4.16, "lower_mark_eV": -8.7, "upper_mark_eV": -1.0}, "H 1s": {"electrons_per_atom": 0.7, "centre_eV": -4.63, "lower_mark_eV": -10.1, "upper_mark_eV": -1.1}, "O 2p": {"electrons_per_atom": 4.4, "centre_eV": -3.56, "lower_mark_eV": -8.1, "upper_mark_eV": -0.3}, "Br 4p": {"electrons_per_atom": 5.1, "centre_eV": -1.63, "lower_mark_eV": -4.5, "upper_mark_eV": -0.5}}, "shares_within_0.3_eV_of_the_valence_band_top_percent": {"O 2p": 50, "C 2p": 30, "Br 4p": 10, "H 1s": 7, "the rest": 2}, "shares_within_0.3_eV_of_the_conduction_band_bottom_percent": {"C 2p": 34, "Br 4p": 27, "H 1s": 10, "O 2p": 6, "the rest": 23}, "shares_of_the_highest_filled_state_percent": {"O 2p": 56, "C 2p": 34, "H 1s": 7, "the rest": 2}, "shares_of_the_lowest_empty_state_percent": {"C 2p": 29, "Br 4p": 24, "H 1s": 13, "O 2p": 10, "the rest": 24}}, "structure": {"cell": {"a": 8.458, "b": 6.486, "c": 11.631, "beta": 105.72}, "sites": [["C", "2a", 0.0061, 0, 0.1957], ["C", "2a", -0.0015, 0.6777, 0.8906], ["C", "2a", 0.0471, 0.4231, 0.284], ["C", "2a", 0.0674, 0.2385, 0.3688], ["C", "2a", 0.0544, 0.8784, 0.8446], ["C", "2a", 0.0919, 0.6808, 0.601], ["C", "2a", 0.1293, 0.0507, 0.3145], ["C", "2a", 0.162, 0.4533, 0.7842], ["C", "2a", 0.2305, 0.6049, 0.7073], ["C", "2a", 0.2426, 0.8864, 0.8697], ["C", "2a", 0.3339, 0.7833, 0.7841], ["C", "2a", 0.3825, 0.9647, 0.7144], ["C", "2a", 0.4844, 0.6001, 0.2059], ["C", "2a", 0.4959, 0.6914, 0.8613], ["H", "2a", 0.0048, 0.0539, 0.6788], ["H", "2a", 0.0272, 1.0027, 0.8999], ["H", "2a", 0.0449, 0.8599, 0.1579], ["H", "2a", 0.0664, 0.5527, 0.5374], ["H", "2a", 0.082, 0.6415, 0.978], ["H", "2a", 0.1243, 0.1993, 0.097], ["H", "2a", 0.135, 0.8083, 0.5558], ["H", "2a", 0.1444, 0.9194, 0.3757], ["H", "2a", 0.1579, 0.2801, 0.4526], ["H", "2a", 0.1696, 0.471, 0.2802], ["H", "2a", 0.1505, 0.3082, 0.7349], ["H", "2a", 0.25, 0.0835, 0.3011], ["H", "2a", 0.252, 0.4268, 0.87], ["H", "2a", 0.2772, 0.0485, 0.8801], ["H", "2a", 0.2779, 0.06, 0.6698], ["H", "2a", 0.2937, 0.8197, 0.9587], ["H", "2a", 0.3819, 0.5576, 0.6079], ["H", "2a", 0.4313, 0.1214, 0.1928], ["H", "2a", 0.4343, 0.7071, 0.2593], ["H", "2a", 0.465, 0.1911, 0.8551], ["H", "2a", 0.4732, 0.5771, 0.9239], ["O", "2a", 0.3385, 0.4747, 0.6617], ["O", "2a", 0.3479, 0.4838, 0.1408], ["O", "2a", 0.4077, 0.3443, 0.0635], ["Br", "2a", 0.4727, 0.8801, 0.5784]], "relaxed_in": "r²SCAN+rVV10", "starting_structure": "a measured one from the Crystallography Open Database"}, "ground_state": {"method": "r²SCAN+rVV10", "program": "our DFT code", "energy_above_hull_meV_per_atom": 213, "magnetic_order": "none"}, "notes_on_the_results": {"notes": ["What a shell has below the lowest energy that is counted, as in the 2s bands of N, O and F, is left out, so its count can be short. That limit may run through a band here, so the marks and centres of H 1s may depend on it."]}, "run_times": {"this_property": ["Our DFT code, r²SCAN+rVV10 single point with density of states (78 atoms, 36 k-points, 315-point k-mesh for the density of states): 4.4 min on 16 vCPUs (Intel Xeon)."]}}